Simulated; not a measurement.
{"formula": "SmBiNi2O6", "space_group": "R3", "property": "relaxed structure and formation energy", "method": {"name": "r²SCAN+U (U = 2.4 eV on Ni)", "program": "our DFT code", "known_error": "On oxides and halides with a U in our tests, it missed measured formation enthalpies by 0.03 eV per atom and volumes by 1% on average. Its competing phases and elements may have used any of our builds. Put on one zero, their energies agreed within 0.13 meV per atom in nine of ten, but about one magnetic run in fifty ended in another state."}, "notes": ["A learned potential took the relaxation's first steps, and DFT finished it. No distortion of lower symmetry was looked for, except any that an order of spins or orbitals brings, so the crystal may be unstable against one.", "The values with spin–orbit coupling rest on a further run, with no atom moved and the spins started along c. All the others leave it out. In our tests on four compounds of Pb, formation energies lay 0.12 eV per atom below measured enthalpies on average without the coupling, and 0.03 below with it.", "The hull is built from a list of measured and predicted phases of these elements, in the same method. Most of those were relaxed by a learned potential and then loosely by DFT, which in a few left the potential's cell as it was.", "The energies of the metals with a U, and of O₂, F₂ and Cl₂, each have a shift that is fitted to measured formation enthalpies.", "A label such as Ni1 counts that element's sites, in the structure's order.", "Our list of phases has no other structure of this formula, so none was compared.", "Sm is calculated as trivalent, with its 4f electrons held in the core, so their moment and levels are left out. Its PAW file is pslibrary's, regenerated with an added f projector that was set by agreement with VASP.", "Holding 4f in the core leaves false steps in formation energy from one lanthanide to the next. In our tests against measurement, and relative to La₂O₃, the sesquioxides in plain r²SCAN are bound too weakly by 0.4 eV for each Pr, 0.25 for Nd and 0.1 for Sm, and too strongly by up to 0.1 for Tb to Er and 0.2 for Tm. Gd's and Lu's, with 4f in the valence, are 0.15 and 0.2 too weak on that scale. The steps are smaller in alloys. The energy above the hull mostly cancels these steps. A frozen 4f shell overstates the lanthanides' contraction. In our r²SCAN tests against measured cells, insulators' volumes were typically 2% too large with Pr or Nd and 1 to 2% too small with Dy to Tm, against 0.5% too large with Y, La or Lu. Sm's empty 4f level may really lie below the conduction band, and narrow the gap.", "In our tests on oxides of divalent Mn or Ni, the gap in r²SCAN with a U was mostly too narrow, by up to 1.8 eV.", "Its values with spin–orbit coupling are our DFT code's without it, plus the changes that VASP finds in r²SCAN+U, since our DFT code can't add it with our PAW files that hold 4f electrons in the core.", "r²SCAN+U can choose the wrong magnetic order, or give one to a crystal that really has none."], "values": {"formation_energy_eV_per_atom": -1.819, "energy_above_hull_meV_per_atom": 41, "band_gap_eV": 1.12, "gap_is_direct": false, "least_direct_gap_eV": 1.31, "density_g_per_cm3": 7.86, "volume_Å3_per_atom": 12.11, "magnetic_order_without_4f_moments": "ferrimagnetic", "kind_of_order_is_decided_in_this_method": true, "net_moment_without_4f_moments_μB_per_formula_unit": 0.0, "formation_energy_with_spin_orbit_eV_per_atom": -1.779, "band_gap_with_spin_orbit_eV": 1.12, "dimensions_of_bonding": 3, "is_polar": true, "nearest_neighbours_Å": {"Ni–O": 2.02, "Bi–O": 2.12, "Sm–O": 2.26}, "neighbours": {"Sm": "6 O (3 at 2.26 and 3 at 2.47 Å) [SmO₆ octahedron, angles 72 to 112°; 3 more O at 3.32 Å]", "Bi": "6 O (3 at 2.12 and 3 at 2.16 Å) [BiO₆ octahedron, angles 77 to 106°]", "Ni1": "6 O (3 at 2.06 and 3 at 2.12 Å) [NiO₆ octahedron, angles 79 to 98°]", "Ni2": "6 O (3 at 2.02 and 3 at 2.13 Å) [NiO₆ octahedron, angles 83 to 98°]", "O1": "2 Ni at 2.06 and 2.13 Å, 1 Bi at 2.12 Å and 1 Sm at 2.47 Å", "O2": "2 Ni at 2.02 and 2.12 Å, 1 Bi at 2.16 Å and 1 Sm at 2.26 Å"}, "shortest_distances_of_other_pairs_Å": {"Bi–Ni": 2.94, "Sm–Ni": 3.12, "Sm–Bi": 3.79, "Ni–Ni": 3.9}, "lowest_mixture_of_other_formulas": [{"formula": "SmBiO4", "space_group": "P2_1/c", "share_of_atoms": 0.6, "formation_energy_eV_per_atom": -2.278, "structure_is_by_analogy": true}, {"formula": "NiO", "space_group": "Fm-3m", "share_of_atoms": 0.4, "formation_energy_eV_per_atom": -1.234, "structure_is_from": "the Materials Project"}], "energy_above_that_mixture_meV_per_atom": 41}, "structure": {"cell": {"a": 5.418, "c": 14.286}, "sites": [["Sm", "3a", 0, 0, 0], ["Bi", "3a", 0, 0, 0.4833], ["Ni", "3a", 0, 0, 0.2778], ["Ni", "3a", 0, 0, 0.7819], ["O", "9b", 0.0145, 0.3678, 0.5401], ["O", "9b", 0.0231, 0.6123, 0.0452]], "relaxed_in": "r²SCAN+U (U = 2.4 eV on Ni)", "before_relaxation": {"source": "a calculated one from the Alexandria database", "space_group": "R3", "cell": {"a": 5.481, "c": 14.515}, "sites": [["Sm", "3a", 0, 0, 0], ["Bi", "3a", 0, 0, 0.4843], ["Ni", "3a", 0, 0, 0.2788], ["Ni", "3a", 0, 0, 0.7825], ["O", "9b", 0.0168, 0.3681, 0.5432], ["O", "9b", 0.0234, 0.6177, 0.0475]]}}, "notes_on_the_results": {"notes": ["Through its 6 O, Sm shares a face with 1 Ni, edges with 3 Ni, and corners with 6 Bi and 3 Ni. Through its 6 O, Bi shares a face with 1 Ni, edges with 3 Ni, and corners with 6 Sm and 3 Ni. Through its 6 O, Ni1 shares a face with 1 Bi, edges with 3 Sm, and corners with 3 Bi and 6 Ni (Ni–O–Ni 137 to 147°). Through its 6 O, Ni2 shares a face with 1 Sm, edges with 3 Bi, and corners with 3 Sm and 6 Ni (Ni–O–Ni 137 to 147°).", "The formation energy is relative to rhombohedral Sm, rhombohedral Bi, Ni's fitted energy and O₂'s fitted energy.", "Its opposed Ni moments are equal, as in an antiferromagnet, and it counts as ferrimagnetic only because no symmetry relates their sites.", "Occupations of the d shells' natural orbitals, out of 1 for each spin, with U = 2.4 eV on Ni: Ni1, majority 1.00 × 2, 0.99 × 3 and minority 0.99 × 3, 0.16 × 2; Ni2, majority 0.99 × 5 and minority 0.99 × 3, 0.16 × 2.", "The band gap is indirect, from the zone-boundary point k = (0.5, 0, 0.5) to Γ. Both edges of the gap belong to the spin of the negative moments. The least direct gap within one spin lies at Γ. Here k is in the reciprocal axes of the conventional cell.", "In VASP's r²SCAN+U, the gap with spin–orbit coupling is 1.10 eV, against 1.10 eV without it."]}, "run_times": {"relaxation_and_ground_state": ["The learned potential PET-OMat, first guess at the structure, which DFT may not use (10 atoms): 11 s on 4 vCPUs (Intel Xeon).", "Our DFT code, r²SCAN+U single point, 9 runs: from 11 s (10 atoms, 100 k-points, light settings) to 49 s (10 atoms, 7×7×7 k-mesh, spin-polarised) on 4 vCPUs (Intel Xeon), summing to 3.8 min.", "Our DFT code, r²SCAN+U single point, 5 runs (spin-polarised): from 6 s (10 atoms, 400 k-points) to 26 s (20 atoms, 64 k-points, light settings) on 16 vCPUs, summing to 91 s.", "Our DFT code, r²SCAN+U relaxation, 2 runs (10 atoms, spin-polarised, 6 steps): 7 s (98 k-points) and 20 s (162 k-points) on 16 vCPUs.", "Our DFT code, r²SCAN+U single point with band energies, 2 runs (10 atoms, 7×7×7 k-mesh, spin-polarised): 18 s (bands at 89 k-points) and 22 s (bands at 31 k-points) on 16 vCPUs (Intel Xeon)."]}}